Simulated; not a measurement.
{"formula": "FeF3", "space_group": "Cmcm", "property": "magnetic ground state among collinear orders", "method": {"name": "r²SCAN+U (U = 2.5 eV on Fe)", "program": "dft", "known_error": "On oxides and halides with a U in our tests, it told rightly whether a magnet has a net moment or is an antiferromagnet in 158 of 184, missed measured ordered moments by 0.3 μB on average, and gave an order to 10 of 11 that really have none. Its competing phases and elements may have used any of our builds. Put on one zero, their energies agreed within 0.13 meV per atom in nine of ten, but about one magnetic run in fifty ended in another state."}, "notes": ["The moments are spins alone, and a site's is that within a sphere whose radius is about 0.4 of its atom's shortest bond.", "A label such as Fe1 counts that element's sites, in the structure's order.", "In our tests on five chlorides and bromides, the gap in r²SCAN with a U was up to 1.5 eV too narrow. We have tested no fluoride, whose gap may be several eV too narrow."], "caution": "Some of these results are doubtful; see the notes after them.", "structure": {"cell": {"a": 7.43, "b": 12.749, "c": 7.531}, "sites": [["Fe", "4a", 0, 0, 0], ["Fe", "8d", 0.25, 0.25, 0], ["F", "4c", 0, 0.0346, 0.25], ["F", "8f", 0, 0.2835, 0.0417], ["F", "8g", 0.2181, 0.7218, 0.25], ["F", "16h", 0.1836, 0.105, 0.5399]], "relaxed_in": "r²SCAN+U (U = 2.5 eV on Fe)", "starting_structure": "a calculated one from the Materials Project"}, "values": {"magnetic_order": "antiferromagnetic", "kind_of_order_is_decided_in_this_method": true, "net_moment_μB_per_formula_unit": 0.0, "site_moments_μB": {"Fe1": [4.1, -4.1], "Fe2": [4.09, -4.09], "F4": [0.16, -0.16, 0.0]}, "list_of_orders": [{"order": "the ground state's order (spins opposed in half of the Fe1–Fe2 pairs at 3.68 Å, all of the Fe2–Fe2 pairs at 3.71 Å, all of the Fe1–Fe1 pairs at 3.74 Å and none of the Fe2–Fe2 pairs at 6.35 Å)", "energy_meV_per_magnetic_atom": -105}, {"order": "spins opposed in half of the Fe1–Fe2 pairs at 3.68 Å, all of the Fe2–Fe2 pairs at 3.71 Å, all of the Fe1–Fe1 pairs at 3.74 Å and all of the Fe2–Fe2 pairs at 6.35 Å", "energy_meV_per_magnetic_atom": -105}, {"order": "spins opposed in all of the Fe1–Fe2 pairs at 3.68 Å, none of the Fe2–Fe2 pairs at 3.71 Å, all of the Fe1–Fe1 pairs at 3.74 Å and none of the Fe2–Fe2 pairs at 6.35 Å", "energy_meV_per_magnetic_atom": -104}, {"order": "parallel spins", "energy_meV_per_magnetic_atom": 0}]}, "ground_state": {"method": "r²SCAN+U", "program": "dft", "energy_above_hull_meV_per_atom": 16}, "notes_on_the_results": {"notes": ["By their coarse meshes of k-points, the list's energies can be several meV off.", "The crystal lies 16 meV per atom above another structure of this formula, a measured one (COD 1000476) in space group R-3c.", "Spins are opposed in half of the Fe1–Fe2 pairs at 3.69 Å and in all of the Fe2–Fe2 pairs at 3.71 Å. The spins form (101) layers 1.3 Å apart, two up and two down. The pairs that F bridges at over 140° are Fe–F–Fe at 3.69 Å (145°), half opposed; and Fe–F–Fe at 3.71 Å (148°) and 3.77 Å (154°), all opposed.", "This is the lowest state found from 27 collinear starts. The list's distances and energies, per Fe, are from rougher runs with fewer k-points, on the structure relaxed from parallel spins. With the two compared states relaxed and with the full k-points, this state lies 109 meV per Fe below parallel spins. The list leaves out further states, from −90 up.", "By our own fit to the orders' energies, the Fe1–Fe2 pairs at 3.68 Å favour opposed spins, yet this order has half of them parallel. So a non-collinear order, which this search leaves out, is likely to be lower."]}}